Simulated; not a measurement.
{"formula": "Ca2Cu4GeSb3", "space_group": "P-4m2", "property": "plasma frequency and Fermi velocity", "method": {"name": "r²SCAN", "program": "The DFT code and BoltzTraP2 26.3.1", "known_error": "In our tests on 28 metals, its plasma frequencies missed the measured ones by 13% in the median and were mostly too high, most of all in the magnets Fe and FeSn, at 1.7 and 2.6 times the measured."}, "notes": ["BoltzTraP2 interpolated the bands from 4356 irreducible k-points. The sums over the Fermi surface are at 300 K, without spin–orbit coupling. The plasma frequency is Drude's, unscreened. All electrons are taken to have one mean free path λ, which isn't calculated. Correlations that make electrons heavier are left out."], "structure": {"cell": {"a": 4.313, "c": 10.925}, "sites": [["Ca", "2g", 0, 0.5, 0.2462], ["Cu", "1a", 0, 0, 0], ["Cu", "1b", 0.5, 0.5, 0], ["Cu", "2g", 0, 0.5, 0.6323], ["Ge", "1c", 0.5, 0.5, 0.5], ["Sb", "1d", 0, 0, 0.5], ["Sb", "2g", 0, 0.5, 0.8635]], "relaxed_in": "r²SCAN", "starting_structure": "a calculated one from the Alexandria database"}, "values": {"plasma_frequency_eV": 3.43, "rms_fermi_velocity_1e5_m_per_s": 5.45, "resistivity_times_mean_free_path_1e-16_ohm_m2": 24.5, "lowest_plasma_frequency_eV": 2.19, "highest_plasma_frequency_eV": 3.91, "resistivity_times_mean_free_path_along_best_axis_1e-16_ohm_m2": 19.3, "resistivity_times_mean_free_path_along_worst_axis_1e-16_ohm_m2": 53.0}, "ground_state": {"method": "r²SCAN", "program": "dft", "energy_above_hull_meV_per_atom": 40, "magnetic_order": "none"}, "notes_on_the_results": {"notes": ["The plasma frequency is 3.91 eV in the ab plane and 2.19 along c, with a root mean square of 3.43. On their own k-mesh, these sums have 0.31 states per eV and atom at the Fermi level.", "The resistivity times λ is 19.3 × 10⁻¹⁶ Ω m² in the ab plane and 53.0 along c, with a harmonic mean of 24.5."]}, "run_times": {"this_property": ["r²SCAN single point with band energies (10 atoms, 256 k-points, bands at 50 k-points): 30 s on 4 vCPUs (AMD EPYC).", "r²SCAN single point with band energies, 14 runs (10 atoms, 256 k-points): from 15 s (bands at 105 k-points) to 49 s (bands at 1,089 k-points) on 16 vCPUs (AMD EPYC), summing to 7.8 min.", "BoltzTraP2, band interpolation and Boltzmann transport, 5 runs (10 atoms): from 4 s (6 bands, 50 irreducible k-points) to 29 s (6 bands, 1,650 irreducible k-points) on 4 vCPUs (AMD EPYC), summing to 54 s.", "BoltzTraP2, band interpolation and Boltzmann transport (10 atoms, 6 bands, 4,356 irreducible k-points): 98 s on 32 vCPUs (AMD EPYC).", "Together these used 3.0 vCPU-hours."]}}